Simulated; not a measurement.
{"material": "amorphous Ti₀.₆Sn₀.₄O₂ on GaN", "family": "amorphous insulators on GaN and silicon carbide", "design": {"channel": "GaN", "host": "Ti", "guest": "Sn", "share": 0.4, "nitrogen": 0}, "what": "band alignment of amorphous Ti₀.₆Sn₀.₄O₂ on GaN(0001)", "method": "The line-up is the mean of 10 stacks in r²SCAN, and the insulator's edges are the median of 6 vibrating cells in dielectric-dependent PBE0. All were quenched with the learned potential PET-MAD. The channel's edges are HSE06's, with spin–orbit coupling. The code is our DFT code, but for the channel's lattice and spin–orbit shift and the permittivity, which are VASP's. The interfaces are abrupt, with no interlayer. A stack has a gap if r²SCAN gives it over 0.3 eV at its one k-point. The others are averaged in, and the barriers are unsound if they are the majority. The optical permittivity is from r²SCAN in VASP.", "check_against_measurements": {"summary": "Barriers for holes were compared with 18 photoemission values from three groups, mostly of simple oxides on GaN. A change of insulator within one group's values was 0.63 eV off, against 1.03 eV for predicting no change, but among the metal oxides alone it was hardly better than predicting no change. Barriers for electrons failed the same check (1.6 eV off, no better than no change), and oxynitrides, the interface's own dipole and the other properties are unchecked.", "properties": {"barrier for holes": {"bar": "missed, with an error in a change of 0.63 eV, where 0.5 was allowed and predicting no change gives 1.03", "least_change_taken_as_resolved": "0.65 eV"}}, "failed": {"barrier for electrons": "an error in a change of 1.63 eV, against a bar of 0.50 and 1.60 for predicting no change"}}, "known_limit": "Against 12 measured cases on GaN and SiC, ten of this method's conduction edges were within about 0.8 eV, as often high as low. MgO's was about 3 eV too low, and that of an oxide of Al and Ti 1.5 eV too high. So a change in the barrier for electrons between insulators was no better than predicting none.", "caveats": ["By our own rule, a cell is partly crystallised if its cations' strongest Bragg peak is over half a perfect crystal's. Glassy ones have 0.15 to 0.4 of it, and some lie between.", "The hybrid's gaps of these glasses can miss those of real films by about 2 eV either way. Silica's is 9.9 eV against a measured 8.9 (Afanas'ev and Stesmans, 2000), and MgO's barriers on GaN are 2.3 eV for holes and 0.1 for electrons, against a measured 1.2 and 2.8 (Supardan and colleagues, 2019)."], "against_photoemission": "This very pair wasn't compared. In the check's TiO₂ on GaN, the insulator's conduction edge over the channel's valence edge is 0.53 eV above one group's measured value, and the barrier for holes is 0.34 eV above one group's measured value. This design may miss by another amount.", "percent_of_stacks_with_a_gap": 100.0, "channel_gap_ev": 3.154, "values": {"electron_barrier_ev": 0.344, "hole_barrier_ev": 1.175, "insulator_gap_ev": 4.674, "density_g_cm3": 4.292, "optical_permittivity": 4.113}, "standard_errors_of_sampling": {"electron_barrier_ev": 0.13, "hole_barrier_ev": 0.103, "insulator_gap_ev": 0.147, "density_g_cm3": 0.062, "optical_permittivity": 0.064}, "partly_crystallised_but_counted_with_the_rest": {"stacks": "1 of 10", "cells_of_the_glass": "0 of 6"}, "definitions": "The barrier for holes is the channel's valence edge less the insulator's, and that for electrons is the insulator's conduction edge less the channel's. By our own rule, the glass's valence edge passes over one filled level for every 20 anions, which in oxides usually puts it 0.2 to 0.7 eV under the highest, and with nitrogen can put it further. Its conduction edge passes over up to as many empty levels that are spread over fewer than ten atoms.", "run_times": ["r²SCAN and HSE06 on the channel's crystal in our DFT code (4 atoms): 11 s on 16 vCPUs (Intel Xeon).", "melt, quench and vibrations of the glass with PET-MAD, 6 runs (105 atoms): 1,969 to 2,118 s each on 4 vCPUs (AMD EPYC).", "r²SCAN relaxation of the glass in our DFT code, 6 runs (105 atoms): 303 to 502 s each on 16 vCPUs (Intel Xeon).", "levels of the glass in our DFT code, once with HSE06 and twice with dielectric-dependent PBE0, 6 runs (105 atoms): 465 to 864 s each on 16 vCPUs (Intel Xeon).", "melt and quench of the insulator on the channel with PET-MAD, 10 runs (288 atoms): 714 to 1,967 s each on 16 vCPUs (AMD EPYC, Intel Xeon).", "r²SCAN relaxation of the stack in our DFT code, 10 runs (378 atoms): 444 to 991 s each on 16 vCPUs (Intel Xeon)."]}